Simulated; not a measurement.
{"formula": "C20H22CuN4O8", "space_group": "P-1", "property": "Bader charges", "method": {"name": "r²SCAN+rVV10, with Bader's analysis of the density", "program": "our DFT code", "known_error": "In our tests on over 100 crystals, our DFT code's and VASP's mean charges of an element differed by 0.01 e in the median, and by about 0.3 e at most, in perchlorates, where our DFT code's match a calculation with all the electrons."}, "notes": ["Sites are numbered by element in the order of the structure's list, and are given only where an element's atoms differ by 0.05 e or more.", "A Bader charge is not an oxidation state: in a salt it's usually smaller, and in an alloy it also counts how the atoms share the space.", "Our own script averages the atoms' charges, and gives any maximum of the density on a bond between two like atoms of a non-metal or metalloid to those atoms.", "The remaining notes are on the crystal's structure and ground state.", "r²SCAN binds monovalent Cu in oxides too weakly against divalent Cu and the metal, by about 0.1 eV for each Cu atom in our test against measurement. So it makes Cu₂O unstable against CuO and Cu, though the real one is stable.", "Without a U, the gap in r²SCAN+rVV10 of a compound with moments on an open d shell can be several times too narrow.", "r²SCAN+rVV10 can choose the wrong magnetic order, or give one to a crystal that really has none."], "caution": "The crystal's structure or ground state is in some doubt; see the notes after the results.", "structure": {"cell": {"a": 6.289, "b": 6.577, "c": 12.033, "alpha": 96.29, "beta": 96.24, "gamma": 103.34}, "sites": [["N", "2i", 0.2353, 0.1173, 0.1261], ["N", "2i", 0.4288, 0.7487, 0.7879], ["H", "2i", -0.0126, 0.6483, 0.4085], ["H", "2i", 0.049, 0.6267, 0.9176], ["H", "2i", 0.0813, 0.0515, 0.2719], ["H", "2i", 0.1313, 0.7306, 0.6115], ["H", "2i", 0.1881, 0.6944, 0.0445], ["H", "2i", 0.1539, 0.2801, 0.8412], ["H", "2i", 0.2103, 0.2001, 0.4697], ["H", "2i", 0.2659, 0.6718, 0.7771], ["H", "2i", 0.3786, 0.2204, 0.8468], ["H", "2i", 0.3562, 0.2723, 0.6723], ["H", "2i", 0.4992, 0.2255, 0.0327], ["Cu", "1a", 0, 0, 0], ["C", "2i", 0.1631, 0.6818, 0.4361], ["C", "2i", 0.2113, 0.6195, 0.2329], ["C", "2i", 0.2319, 0.1169, 0.2396], ["C", "2i", 0.2446, 0.7269, 0.5498], ["C", "2i", 0.3046, 0.6772, 0.3548], ["C", "2i", 0.3864, 0.2317, 0.4962], ["C", "2i", 0.4422, 0.2007, 0.2955], ["C", "2i", 0.4418, 0.2004, 0.1121], ["C", "2i", 0.4713, 0.7657, 0.5857], ["C", "2i", 0.4683, 0.2737, 0.6098], ["O", "2i", 0.0052, 0.5351, 0.2084], ["O", "2i", 0.1158, 0.7447, 0.9787], ["O", "2i", 0.2244, 0.1672, 0.8571], ["O", "2i", 0.3368, 0.6567, 0.1589]], "relaxed_in": "r²SCAN+rVV10", "starting_structure": "a measured one from the Crystallography Open Database"}, "values": {"mean_charges_e": {"N": -1.32, "H": 0.32, "Cu": 1.26, "C": 0.36, "O": -1.27}, "charges_of_unlike_sites_e": {"H1": 0.07, "H2": 0.64, "H3": 0.12, "H4": 0.04, "H5": 0.65, "H6": 0.61, "H7": 0.04, "H8": 0.52, "H9": 0.62, "H10": 0.07, "H11": 0.16, "C1": -0.03, "C2": 1.7, "C3": 0.44, "C4": -0.03, "C5": -0.02, "C6": -0.01, "C7": 0.4, "C8": 1.11, "C9": 0.02, "C10": -0.02}, "mean_basin_volumes_Å3": {"N": 13.0, "H": 4.2, "Cu": 9.8, "C": 9.2, "O": 16.7}}, "ground_state": {"method": "r²SCAN+rVV10", "program": "our DFT code", "energy_above_hull_meV_per_atom": 159, "magnetic_order": "ferromagnetic", "kind_of_order_is_decided_in_this_method": false}, "notes_on_the_results": {"notes": ["The remaining notes are on the crystal's structure and ground state.", "Its volume ends 6% smaller than in the measured structure from which it began. The calculation leaves out thermal and zero-point expansion.", "The magnetic order is undecided, since the lowest states are too close to rank with confidence."]}, "run_times": {"this_property": ["Our DFT code, r²SCAN+rVV10 single point with Bader charges (55 atoms, 96 k-points, spin-polarised): 1.7 min on 16 vCPUs (AMD EPYC)."]}}